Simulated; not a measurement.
{"material": "amorphous Hf₈₅Zr₉Sc₆ oxynitride with 50% N", "nominal_atomic_percent": {"Hf": 33.0, "N": 30.59, "O": 30.59, "Sc": 2.33, "Zr": 3.49}, "how_its_cells_were_made": "The learned potential PET-MAD-S 1.6 cooled 6 melts of about 99 atoms (starting temperature 4300 to 4500 K) at 95 to 890 K/ps, with its pressure corrected to DFT's, to 45% of their starting temperature, and then to 300 K in a few ps. VASP, in r²SCAN+rVV10 without spin, then relaxed each glass's atoms and volume at 0 K. Springs kept the hot anions from pairing. So fast a quench leaves more disorder than a real glass has, and the composition may really crystallise or unmix.", "cell": "Number 4 of 6. One cell's values scatter about the glass's.", "atoms_in_the_cell": {"Hf": 32, "N": 30, "O": 30, "Sc": 2, "Zr": 4}, "structure": {"method": "A learned potential's quench, last relaxed in r²SCAN+rVV10 by our DFT code.", "cubic_cell_side_angstrom": 10.844, "positions_angstrom": {"Hf": [[8.6, 3.54, 8.04], [6.2, 5.41, 4.49], [0.5, 5.01, 7.45], [2.25, 1.52, 0.25], [3.29, 4.45, 5.17], [1.03, 7.37, 4.61], [4.55, 8.71, 0.91], [8.06, 1.57, 10.82], [2.72, 4.76, 10.11], [5.31, 3.14, 10.72], [5.74, 1.64, 5.89], [8.44, 9.39, 8.51], [5.6, 4.5, 7.51], [6.69, 0.64, 2.87], [5.59, 0.13, 9.17], [10.63, 3.6, 10.56], [3.5, 7.06, 7.49], [4.48, 5.44, 1.94], [10.26, 1.38, 2.32], [4.12, 2.4, 2.72], [1.01, 4.43, 2.69], [9.64, 7.62, 2.48], [0.13, 1.14, 8.26], [3.29, 2.27, 7.99], [3.13, 10.01, 6.49], [7.79, 9.39, 0.92], [9.82, 6.74, 10.25], [1.87, 10.03, 2.81], [6.62, 6.42, 9.95], [9.34, 5.93, 5.23], [0.78, 1.87, 5.19], [1.85, 7.06, 1.18]], "N": [[9.6, 4.35, 6.44], [6.14, 4.91, 0.64], [10.07, 1.69, 6.49], [3.65, 6.6, 0.38], [5.51, 6.75, 3.17], [4.83, 4.1, 3.65], [2.18, 9.14, 4.81], [1.56, 3.01, 9.42], [7.05, 3.16, 6.58], [10.57, 5.83, 3.53], [7.59, 10.52, 10.06], [7.63, 0.92, 4.72], [6.04, 2.12, 1.59], [0.94, 5.24, 0.69], [8.47, 0.48, 1.73], [2.5, 6.01, 3.09], [9.54, 2.12, 9.38], [4.28, 3.98, 9.0], [4.65, 8.59, 6.05], [8.77, 6.19, 1.09], [0.3, 0.3, 3.89], [4.61, 0.64, 7.34], [5.4, 6.75, 8.34], [8.26, 7.46, 9.06], [4.3, 3.11, 6.39], [4.86, 5.77, 5.97], [9.09, 3.11, 1.09], [3.52, 3.54, 0.98], [10.05, 4.94, 9.1], [9.75, 8.67, 0.59]], "O": [[3.0, 0.78, 2.02], [0.09, 6.63, 6.37], [0.78, 8.24, 2.63], [2.58, 8.78, 7.86], [6.37, 7.93, 0.4], [8.24, 8.95, 3.01], [6.43, 9.57, 7.99], [1.9, 0.98, 6.83], [2.57, 6.48, 5.7], [0.84, 2.64, 1.38], [8.31, 9.19, 6.47], [4.93, 1.09, 4.1], [1.6, 0.35, 9.58], [2.31, 9.1, 0.76], [4.01, 1.51, 9.93], [10.35, 10.1, 8.65], [6.58, 2.07, 9.5], [10.41, 2.91, 3.81], [7.51, 6.63, 5.64], [3.69, 8.92, 2.77], [0.86, 7.54, 10.1], [2.21, 5.82, 8.41], [4.48, 9.74, 10.14], [0.61, 0.14, 1.15], [9.93, 8.07, 4.6], [2.3, 3.07, 3.85], [7.19, 4.7, 8.86], [1.65, 3.71, 6.36], [8.0, 4.54, 3.93], [5.94, 9.96, 1.85]], "Sc": [[8.66, 2.72, 5.16], [9.02, 9.96, 4.79]], "Zr": [[3.99, 7.66, 4.32], [0.63, 9.53, 10.43], [7.88, 4.54, 1.8], [6.43, 7.92, 6.84]]}}, "density": {"method": "The volume that VASP's r²SCAN+rVV10 gave after the learned potential's quench.", "known_error": "It was 4% from the measured density (root mean square) in 45 oxide glasses and dense films.", "g_per_cm3": 9.2}, "thermal_conductivity": {"method": "Calculated by the harmonic theory of Allen and Feldman, in r²SCAN+rVV10 without spin, by our plane-wave PAW DFT code. That relaxed the cell's atoms again at its volume, to 0.003 eV/Å, and found its force constants by perturbation theory, at 500 eV and Γ. They were interpolated to 4×4×4 wavevectors, with the long-ranged forces of the Born charges. A mode's diffusivity sums its couplings to the others by the heat flux, and we gave that sum's delta function a Gaussian's standard deviation of 1.2 meV, which is four spacings of the lower half of the modes. The modes have Bose–Einstein statistics, and the structure is frozen at every temperature. Anharmonicity, the long free paths of sound waves, any electrons' heat and a film's interfaces are left out.", "known_error": "It usually reads low, and it failed its check on films. For about 55 bulk oxide glasses at room temperature, it gave a median 0.8 of the measured value, and 0.65 to 1.1 for eight in ten. About a quarter of those were measured as diffusivities, which we multiplied by our own heat capacities. For 19 oxide and nitride films the median was 0.8 too, but that range was 0.5 to 1.6, and it predicted the changes between one laboratory's films no better than assuming none. In–Zn and In–Ga–Zn oxides read 0.45 to 0.75, and no oxide of Hf or Zr could be checked. Other temperatures are nearly unchecked, and the cold values can be much lower still, as Si₃N₄'s was at 100 K.", "cautions": ["Some of these results are doubtful; see the notes after them."], "at_300_k_w_per_m_k": 0.787, "along_x_y_and_z_at_300_k_w_per_m_k": [0.806, 0.774, 0.78], "by_temperature_w_per_m_k": {"100 K": 0.386, "150 K": 0.528, "200 K": 0.641, "250 K": 0.725, "300 K": 0.787, "400 K": 0.865, "500 K": 0.908, "600 K": 0.934}, "notes_on_the_results": {"cautions": ["In this cell, the Bragg reflections are near or over our limit for a glass, so there may be some crystalline order."]}}, "dielectric_response": {"method": "Perturbation theory in r²SCAN+rVV10 by our DFT code, on a shifted 2×2×2 mesh, with the ions' part from the harmonic modes at Γ. One soft mode can dominate that part in a cell.", "known_error": "These weren't themselves checked against measurements. In 356 oxide cells both constants were a median 2% above those of a method in VASP, whose static constant erred by about 25% against measured oxides. That one was 1.6 to 1.8 times too high for five of nine films with much La or Zr, and only 0.4 to 0.6 of the four highest measured constants, those of Nb₂O₅, SrTa₂O₆, LaLuO₃ and a bismuth borate.", "electronic_dielectric_constant": 6.01, "static_dielectric_constant": 24.3, "mean_born_charges_e": {"Hf": 4.81, "N": -3.33, "O": -2.72, "Sc": 4.0, "Zr": 4.88}}, "notes_on_the_results": {"remarks": ["3 of the 6 melts showed Bragg peaks at first, and ended amorphous only when cooled again, faster."]}, "run_times": ["r²SCAN+rVV10 relaxation, perturbation theory with a field and Allen–Feldman sums in our DFT code (98 atoms): 784 s on 16 vCPUs (AMD EPYC)."]}